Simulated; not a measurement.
{"formula": "Y2Ni16Al", "space_group": "R3m", "property": "orbital make-up of the electronic states", "method": {"name": "r²SCAN, with Löwdin's projections of the states", "program": "our DFT code", "known_error": "In our tests on 61 crystals, our DFT code and VASP agreed within 0.05 eV on a centre and 1 point on a share nine times in ten, but another choice of orbitals often changes a share by 10 to 60% of itself, and typically moves a centre by 0.1 eV, or by 0.3 for an early metal's d and 0.7 for a metal's p."}, "notes": ["Our DFT code projects the states on free atoms' orbitals, made orthogonal by Löwdin's method, and our own script averages over energy, so counts and shares are approximate.", "A shell's centre is the mean energy of the middle 80% of its filled states, over all its element's atoms, and its marks are the means around their 10% and 90% points. Its count includes its share of the bonds, so a formally empty shell has one too.", "Energies are from the Fermi level, and states are counted down to −12 eV, or −17 for Y 4d and Al 3p. A shell may have gaps between its marks, so its centre is a mean and needn't be a level. Weight in a distant band can pull a mark far out, and the centre too.", "Densities of states are of both spins, and are converged to about 5%, except beside narrow peaks and in dips. Those at the Fermi level are averaged over about 0.1 eV, so beside a steep edge they take in its tail.", "The rest of the states lies in shells that aren't named, such as most elements' outer s, or in no orbital, as between the atoms. Most metals' empty p shells aren't projected on, so their neighbours' counts and shares take in part of that weight.", "The d shell of Y is wide enough to take in part of the neighbours' states, so its weight in the filled states and at the Fermi level can be too high.", "The remaining notes are on the crystal's structure and ground state.", "r²SCAN can give a metal moments that are too large, or that the real one lacks, and can choose the wrong order."], "values": {"filled_shells": {"Y 4d": {"electrons_per_atom": 2.2, "centre_eV": -2.86, "lower_mark_eV": -5.2, "upper_mark_eV": -0.9}, "Ni 3d": {"electrons_per_atom": 8.8, "centre_eV": -2.08, "lower_mark_eV": -3.9, "upper_mark_eV": -0.6}, "Al 3p": {"electrons_per_atom": 2.5, "centre_eV": -4.48, "lower_mark_eV": -6.9, "upper_mark_eV": -1.8}}, "states_at_the_fermi_level_per_eV_per_atom": 1.0, "mean_states_per_eV_per_atom_in_ranges_from_the_fermi_level": {"−1.5 to 0 eV": 1.93, "−0.3 to 0 eV": 1.04, "0 to 0.3 eV": 0.87, "0 to 1.5 eV": 0.61}, "shares_at_the_fermi_level_percent": {"Ni 3d": 87, "Y 4d": 3, "Al 3p": 1, "the rest": 9}, "states_at_the_fermi_level_per_eV_per_atom_of_its_element": {"Y 4d": 0.27, "Ni 3d": 1.03, "Al 3p": 0.2}}, "structure": {"cell": {"a": 8.219, "c": 12.031}, "sites": [["Y", "3a", 0, 0, 0], ["Y", "3a", 0, 0, 0.3126], ["Ni", "3a", 0, 0, 0.552], ["Ni", "9b", 0.1654, 0.8346, 0.8309], ["Ni", "9b", 0.1675, 0.8325, 0.1423], ["Ni", "9b", 0.1677, 0.8323, 0.4873], ["Ni", "18c", -0.0002, 0.2957, 0.653], ["Al", "3a", 0, 0, 0.7436]], "relaxed_in": "r²SCAN", "starting_structure": "a calculated one from the Alexandria database"}, "ground_state": {"method": "r²SCAN", "program": "our DFT code", "energy_above_hull_meV_per_atom": 31, "magnetic_order": "ferromagnetic"}, "notes_on_the_results": {"notes": ["Within 1.5 eV of the Fermi level the density of states, per eV and atom and averaged over about 0.1 eV, is highest (2.66) at −1.00 eV. Within 1.5 eV of the Fermi level it is lowest (0.41) at +0.85 eV."]}, "run_times": {"this_property": ["Our DFT code, r²SCAN single point with density of states (19 atoms, 6×6×6 k-mesh, 11×11×11 k-mesh for the density of states, spin-polarised): 2.7 min on 16 vCPUs (AMD EPYC)."]}}